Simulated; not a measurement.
{"material": "Pnma NiSi(001) on I4/mmm TiGa₃(112)", "family": "joints between two conductors", "design": {"substrate": "TiGa3", "film": "NiSi", "fit": 1}, "method": "One abrupt interface between two stoichiometric slabs in vacuum, at 0 K, with the film strained to the substrate. Indices are on the axes of each space group's standard setting. Each crystal was relaxed beforehand in r²SCAN+rVV10 in VASP. The learned potential PET-MAD ranked its faces and endings, and with D3 chose the arrangement, and but for magnetic metals and some other magnets set the film's thinning and inner displacements and each slab's far face, which DFT holds as they are. r²SCAN+rVV10 in our DFT code (PAW, 480 eV, dipole correction) relaxed up to 6 Å on each side of the interface, and the same atoms of each slab alone, for up to three pairs of endings. The values are those of the pair with the highest work of separation less the cost of its two cuts, which is the potential's less what the bare slabs gain in DFT.", "check_against_measurements": {"summary": "The works were compared with published values for 30 pairs. The 6 pairs of solid elements, whose values rest on estimated surface energies, were 0.27 J/m² off (root mean square), but the 24 of a metal on a carbide, nitride or boride, mostly measured as liquid drops and then raised by 28% (the median by which the solid metals' calculated surface energies exceed their liquids' measured surface tensions), were 1.3 J/m² too high on average, and their differences hardly beat predicting none (1.15 against 1.26 J/m²). The work functions of 41 faces, nearly all of elements, were 0.31 eV off, and 0.11 eV too low on average. Works between other compounds, and the distance, are unchecked. About a fifth of the library was added after this comparison: most of its magnets, ordered alloys and semimetals, every crystal of over 24 atoms, and those with Pr, Nd or a noble gas.", "properties": {"work of separation": {"bar": "missed, with an error in a change of 1.18 J/m², against a bar of 0.45 and 1.44 for predicting no change", "least_change_taken_as_resolved": "1.45 J/m²"}, "contact potential": {"bar": "missed, with an error in a change of 0.41 eV, against a bar of 0.30 and 0.82 for predicting no change", "least_change_taken_as_resolved": "0.45 eV"}}}, "warnings": ["Nothing tests how far the two crystals would react in time, or whether this interface could be grown. Other faces, endings or oxygen contents can give very different values."], "substrate": {"formula": "TiGa3", "space_group": "I4/mmm", "lattice_lengths_A": [3.751, 3.751, 8.709], "face": "(112)", "cells_in_the_ending": 1, "outer_planes_before_relaxing": "TiGa₃, TiGa₃ at 2.3 Å", "on_the_relaxed_bare_face": "each element's outermost atom lies at a depth of 0.0 Å for Ga and 0.4 Å for Ti", "bare_work_function_eV": 4.14}, "film": {"formula": "NiSi", "space_group": "Pnma", "lattice_lengths_A": [5.109, 3.329, 5.567], "face": "(001)", "cells_in_the_ending": 1, "outer_planes_before_relaxing": "Si, Ni at 0.6 Å, Ni at 1.3 Å, Si at 1.9 Å", "on_the_relaxed_bare_face": "each element's outermost atom lies at a depth of 0.0 Å for Si and 0.6 Å for Ni", "note": "The lattice lengths are the unstrained crystal's, and the bare levels the strained film's.", "bare_work_function_eV": 4.5}, "fit": "3 cells of NiSi(001) on 2 of TiGa₃(112), with [100] along [1-10], in 54.1 Å² and 108 atoms; the film is strained by +3.8% and +2.1% in the plane and −3.5% along its normal", "values": {"work_of_separation_J_per_m2": 2.71, "shortest_distance_across_A": 2.41, "contact_potential_eV": 0.36}, "standard_errors": {}, "definitions": {"work_of_separation_J_per_m2": "The energy to part the interface into two relaxed slabs, with the film still strained.", "shortest_distance_across_A": "The shortest distance between an atom of the substrate and one of the film.", "contact_potential_eV": "The film's work function less the substrate's, on the bare faces that join."}, "search": ["the learned potential PET-MAD, with D3's dispersion, relaxed 32 placings, and has a work of separation of 2.81 J/m² for this one", "TiGa₃ ends, before relaxing and in one cell of its face, in TiGa₃, TiGa₃ at 2.3 Å", "NiSi ends, before relaxing and in one cell of its face, in Si, Ni at 0.6 Å, Ni at 1.3 Å, Si at 1.9 Å"], "other_endings": [], "bonding": "shortest distance across 2.41 Å (Ni–Ga, the film's atom first); contacts within 1.17 times their covalent radii and 0.7 Å of both atoms' shortest: Ni–Ga 9.2 per nm² at 2.41–2.80 Å, Si–Ga 9.2 per nm² at 2.45–2.67 Å, Si–Ti 5.5 per nm² at 2.46–2.76 Å, Ni–Ti 5.5 per nm² at 2.75–3.15 Å", "structure": {"cell_A": [[0.0, 5.304, 0.0], [-10.197, 0.0, 0.0], [0.0, 0.0, 38.4]], "symbols": "Ti Ga Ga Ga Ti Ga Ga Ga Ti Ga Ga Ga Ti Ga Ga Ga Ti Ga Ga Ga Ti Ga Ga Ga Ti Ga Ga Ga Ti Ga Ga Ga Ti Ga Ga Ga Ti Ga Ga Ga Ti Ga Ga Ga Ti Ga Ga Ga Si Ni Ni Si Si Ni Ni Si Si Ni Ni Si Si Ni Ni Si Si Ni Ni Si Si Ni Ni Si Si Ni Ni Si Si Ni Ni Si Si Ni Ni Si Si Ni Ni Si Si Ni Ni Si Si Ni Ni Si Si Ni Ni Si Si Ni Ni Si Si Ni Ni Si", "substrate_atoms": 48, "positions_from_the_learned_potential_A": [[-1.78, 2.65, 6.89], [-2.1, 5.3, 6.6], [-4.41, 1.39, 6.73], [-4.41, 3.91, 6.73], [-0.47, 5.3, 8.92], [-0.39, 2.65, 9.05], [-2.98, 3.98, 9.0], [-2.98, 1.32, 9.0], [-4.14, 2.65, 11.26], [-4.14, -0.0, 11.26], [-1.59, 1.33, 11.26], [-1.59, 3.98, 11.26], [-2.74, 0.01, 13.49], [-2.73, 2.66, 13.52], [-0.18, 3.99, 13.51], [-0.18, 1.35, 13.5], [-1.29, 2.68, 15.82], [-1.34, 0.04, 15.7], [-3.89, 1.32, 15.78], [-3.92, 3.96, 15.69], [-4.98, 5.21, 17.94], [-0.11, 2.68, 18.55], [-2.5, 3.97, 17.77], [-2.45, 1.36, 18.06], [-6.87, 2.65, 6.89], [-7.2, 5.3, 6.6], [-9.51, 1.39, 6.73], [-9.51, 3.91, 6.73], [-5.57, 5.3, 8.92], [-5.48, 2.65, 9.05], [-8.08, 3.98, 9.0], [-8.08, 1.32, 9.0], [-9.24, 2.65, 11.26], [-9.24, -0.0, 11.26], [-6.69, 1.33, 11.26], [-6.69, 3.98, 11.26], [-7.83, 0.0, 13.51], [-7.83, 2.65, 13.56], [-5.31, 3.97, 13.5], [-5.3, 1.32, 13.53], [-6.39, 2.62, 15.9], [-6.47, 5.26, 15.78], [-9.0, 1.35, 15.77], [-8.99, 3.99, 15.79], [-0.02, 0.04, 17.91], [-4.97, 2.61, 18.35], [-7.7, 3.89, 18.13], [-7.62, 1.28, 17.94], [-2.99, 2.27, 31.8], [-1.29, 3.75, 31.6], [-1.29, 1.15, 30.94], [-2.99, 4.85, 30.54], [-1.29, 2.93, 29.46], [-2.99, 1.29, 29.02], [-2.99, 3.98, 28.33], [-1.29, 0.34, 27.8], [-2.99, 2.23, 26.86], [-1.29, 3.9, 26.34], [-1.29, 1.25, 25.64], [-2.99, 4.88, 25.13], [-1.32, 3.0, 24.17], [-3.01, 1.31, 23.64], [-3.06, 3.94, 22.94], [-1.32, 0.32, 22.48], [-2.96, 2.19, 21.44], [-1.38, 3.85, 21.02], [-1.11, 1.13, 20.29], [-3.0, 4.99, 19.93], [-6.39, 2.27, 31.8], [-4.69, 3.75, 31.6], [-4.69, 1.15, 30.94], [-6.39, 4.85, 30.54], [-4.69, 2.93, 29.46], [-6.39, 1.29, 29.02], [-6.39, 3.98, 28.33], [-4.69, 0.34, 27.8], [-6.39, 2.23, 26.86], [-4.69, 3.9, 26.34], [-4.69, 1.25, 25.64], [-6.39, 4.88, 25.13], [-4.68, 2.98, 24.21], [-6.38, 1.31, 23.64], [-6.32, 3.94, 23.0], [-4.7, 0.3, 22.42], [-6.4, 2.15, 21.44], [-4.89, 3.89, 20.83], [-4.62, 1.22, 20.29], [-6.52, 0.0, 19.92], [-9.79, 2.27, 31.8], [-8.09, 3.75, 31.6], [-8.09, 1.15, 30.94], [-9.79, 4.85, 30.54], [-8.09, 2.93, 29.46], [-9.79, 1.29, 29.02], [-9.79, 3.98, 28.33], [-8.09, 0.34, 27.8], [-9.79, 2.23, 26.86], [-8.09, 3.9, 26.34], [-8.09, 1.25, 25.64], [-9.79, 4.88, 25.13], [-8.07, 3.0, 24.17], [-9.8, 1.33, 23.68], [-9.79, 4.02, 22.96], [-8.08, 0.36, 22.47], [-9.84, 2.3, 21.58], [-7.86, 3.86, 21.08], [-8.39, 1.27, 20.26], [-9.68, 4.66, 20.21]], "relaxed_positions_A": [[-1.78, 2.65, 6.89], [-2.1, 5.3, 6.6], [-4.41, 1.39, 6.73], [-4.41, 3.91, 6.73], [-0.47, 5.3, 8.92], [-0.39, 2.65, 9.05], [-2.98, 3.98, 9.0], [-2.98, 1.32, 9.0], [-4.14, 2.65, 11.26], [-4.14, 0.0, 11.26], [-1.59, 1.33, 11.26], [-1.59, 3.98, 11.26], [-2.73, 0.0, 13.49], [-2.72, 2.65, 13.53], [-0.18, 3.98, 13.5], [-0.18, 1.32, 13.5], [-1.28, 2.68, 15.84], [-1.37, 0.04, 15.73], [-3.91, 1.32, 15.8], [-3.92, 3.95, 15.7], [-4.99, 5.19, 17.99], [-0.05, 2.67, 18.54], [-2.53, 3.93, 17.82], [-2.4, 1.33, 18.04], [-6.87, 2.65, 6.89], [-7.2, 5.3, 6.6], [-9.51, 1.39, 6.73], [-9.51, 3.91, 6.73], [-5.57, 5.3, 8.92], [-5.48, 2.65, 9.05], [-8.08, 3.98, 9.0], [-8.08, 1.32, 9.0], [-9.24, 2.65, 11.26], [-9.24, 0.0, 11.26], [-6.69, 1.33, 11.26], [-6.69, 3.98, 11.26], [-7.83, -0.0, 13.51], [-7.81, 2.64, 13.55], [-5.31, 3.98, 13.51], [-5.29, 1.32, 13.53], [-6.39, 2.61, 15.91], [-6.45, 5.26, 15.78], [-8.98, 1.33, 15.75], [-9.01, 3.97, 15.75], [0.01, 0.02, 17.93], [-4.99, 2.58, 18.42], [-7.61, 3.93, 18.02], [-7.65, 1.31, 17.99], [-3.04, 2.28, 31.88], [-1.34, 3.76, 31.67], [-1.34, 1.16, 31.02], [-3.04, 4.86, 30.62], [-1.35, 2.94, 29.53], [-3.04, 1.3, 29.1], [-3.04, 3.99, 28.4], [-1.34, 0.36, 27.87], [-3.04, 2.24, 26.93], [-1.35, 3.92, 26.42], [-1.35, 1.26, 25.72], [-3.04, 4.89, 25.2], [-1.37, 3.01, 24.23], [-3.04, 1.32, 23.7], [-3.11, 3.95, 23.01], [-1.36, 0.32, 22.5], [-3.0, 2.2, 21.48], [-1.46, 3.87, 21.05], [-1.13, 1.14, 20.29], [-3.05, 5.04, 19.94], [-6.44, 2.28, 31.88], [-4.74, 3.76, 31.67], [-4.74, 1.16, 31.02], [-6.44, 4.86, 30.62], [-4.75, 2.94, 29.53], [-6.44, 1.3, 29.1], [-6.44, 3.99, 28.4], [-4.74, 0.36, 27.87], [-6.44, 2.24, 26.93], [-4.74, 3.92, 26.42], [-4.74, 1.26, 25.72], [-6.44, 4.89, 25.2], [-4.73, 2.98, 24.27], [-6.44, 1.33, 23.71], [-6.37, 3.95, 23.07], [-4.75, 0.31, 22.5], [-6.47, 2.17, 21.5], [-4.91, 3.92, 20.88], [-4.71, 1.21, 20.38], [-6.58, -0.03, 19.94], [-9.84, 2.28, 31.88], [-8.14, 3.76, 31.67], [-8.14, 1.16, 31.02], [-9.84, 4.86, 30.62], [-8.14, 2.94, 29.53], [-9.84, 1.3, 29.1], [-9.84, 3.99, 28.4], [-8.14, 0.36, 27.87], [-9.84, 2.24, 26.93], [-8.14, 3.92, 26.42], [-8.14, 1.26, 25.72], [-9.84, 4.89, 25.2], [-8.13, 3.01, 24.22], [-9.86, 1.35, 23.75], [-9.85, 4.03, 23.02], [-8.14, 0.35, 22.54], [-9.9, 2.31, 21.62], [-7.93, 3.88, 21.15], [-8.42, 1.26, 20.34], [-9.75, 4.66, 20.25]], "largest_force_eV_per_A": 0.033}, "run_times": ["structure search with the learned potential PET-MAD and D3 (108 atoms): 147 s on 16 vCPUs (AMD EPYC).", "r²SCAN+rVV10 relaxation of a slab in our DFT code, 3 runs (48 to 108 atoms): 62 to 201 s each on 16 vCPUs (AMD EPYC).", "r²SCAN+rVV10 single point of a slab in our DFT code, 3 runs (48 to 108 atoms): 38 to 201 s each on 16 vCPUs (AMD EPYC)."]}